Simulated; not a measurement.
{"formula": "Ti3ZnGa2", "space_group": "P4/mmm", "property": "a calculation that gave no result", "of": {"calculation": "magnetocrystalline anisotropy", "settings": {"functional": "r2SCAN", "self-consistent": false}}, "method": {"name": "magnetocrystalline anisotropy, for the crystal as relaxed in r²SCAN", "program": "dft"}, "notes": ["The remaining notes are on the crystal's structure and ground state.", "r²SCAN can give a metal moments that are too large, or that the real one lacks, and can choose the wrong order."], "caution": "The crystal's structure or ground state is in some doubt; see the notes after the results.", "structure": {"cell": {"a": 2.799, "c": 11.864}, "sites": [["Ti", "1a", 0, 0, 0], ["Ti", "2g", 0, 0, 0.3342], ["Zn", "1d", 0.5, 0.5, 0.5], ["Ga", "2h", 0.5, 0.5, 0.1662]], "relaxed_in": "r²SCAN", "starting_structure": "a calculated one from the Alexandria database"}, "ground_state": {"method": "r²SCAN", "program": "dft", "energy_above_hull_meV_per_atom": 24, "magnetic_order": "antiferromagnetic", "kind_of_order_is_decided_in_this_method": false}, "notes_on_the_results": {"notes": ["The anisotropy is not settled, since the spins' response to spin–orbit coupling could not be solved.", "The remaining notes are on the crystal's structure and ground state.", "The magnetic order is undecided, since the lowest states are too close to rank with confidence."]}, "run_times": {"this_calculation": ["r²SCAN single point with force-theorem magnetic anisotropy, stopped by an error (12 atoms, 196 k-points, spin-polarised): 44 s on 16 vCPUs (AMD EPYC)."]}}